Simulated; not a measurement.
{"formula": "Mg2Ag3Zn3", "space_group": "Pmmm", "property": "orbital make-up of the electronic states", "method": {"name": "r²SCAN, with Löwdin's projections of the states", "program": "our DFT code", "known_error": "In our tests on 61 crystals, our DFT code and VASP agreed within 0.05 eV on a centre and 1 point on a share nine times in ten, but another choice of orbitals often changes a share by 10 to 60% of itself, and typically moves a centre by 0.1 eV, or by 0.3 for an early metal's d and 0.7 for a metal's p."}, "notes": ["Our DFT code projects the states on free atoms' orbitals, made orthogonal by Löwdin's method, and our own script averages over energy, so counts and shares are approximate.", "A shell's centre is the mean energy of the middle 80% of its filled states, over all its element's atoms, and its marks are the means around their 10% and 90% points. Its count includes its share of the bonds, so a formally empty shell has one too.", "In our tests against measurement (in arXiv:1505.05245 and arXiv:2007.11150), r²SCAN put the d states of Zn and Cd 1.6 to 3.2 eV too high.", "Energies are from the Fermi level, and states are counted down to −12 eV, or −17 for Zn 3d. A shell may have gaps between its marks, so its centre is a mean and needn't be a level. Weight in a distant band can pull a mark far out, and the centre too.", "Densities of states are of both spins, and are converged to about 5%, except beside narrow peaks and in dips. Those at the Fermi level are averaged over about 0.1 eV, so beside a steep edge they take in its tail."], "caution": "Some of these results are doubtful; see the notes after them.", "structure": {"cell": {"a": 4.163, "b": 4.215, "c": 7.47}, "sites": [["Mg", "2q", 0, 0, 0.2524], ["Ag", "1b", 0.5, 0, 0], ["Ag", "1d", 0.5, 0, 0.5], ["Ag", "1e", 0, 0.5, 0], ["Zn", "1g", 0, 0.5, 0.5], ["Zn", "2t", 0.5, 0.5, 0.2576]], "relaxed_in": "r²SCAN", "starting_structure": "a calculated one from the Alexandria database"}, "values": {"filled_shells": {"Ag 4d": {"electrons_per_atom": 9.9, "centre_eV": -5.53, "lower_mark_eV": -6.5, "upper_mark_eV": -4.6}, "Zn 3d": {"electrons_per_atom": 10.0, "centre_eV": -7.78, "lower_mark_eV": -8.1, "upper_mark_eV": -7.3}}, "states_at_the_fermi_level_per_eV_per_atom": 0.24, "mean_states_per_eV_per_atom_in_ranges_from_the_fermi_level": {"−1.5 to 0 eV": 0.27, "−0.3 to 0 eV": 0.24, "0 to 0.3 eV": 0.25, "0 to 1.5 eV": 0.27}, "shares_at_the_fermi_level_percent": {"Ag 4d": 4, "Zn 3d": 1, "the rest": 95}, "states_at_the_fermi_level_per_eV_per_atom_of_its_element": {"Ag 4d": 0.029, "Zn 3d": 0.004}}, "ground_state": {"method": "r²SCAN", "program": "our DFT code", "energy_above_hull_meV_per_atom": 49, "magnetic_order": "none"}, "notes_on_the_results": {"notes": ["Within 1.5 eV of the Fermi level the density of states, per eV and atom and averaged over about 0.1 eV, is highest (0.30) at the lower end of that range. Within 1.5 eV of the Fermi level it is lowest (0.23) at −0.15 eV.", "The rest of the states lies in shells that aren't named, such as most elements' outer s, or in no orbital, as between the atoms. At the Fermi level it is so large that the named shells are a poor description. Most metals' empty p shells aren't projected on, so their neighbours' counts and shares take in part of that weight."]}, "run_times": {"this_property": ["Our DFT code, r²SCAN single point with density of states (8 atoms, 405 k-points, 2,304-point k-mesh for the density of states): 20 s on 16 vCPUs (AMD EPYC)."]}}